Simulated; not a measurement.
{"formula": "AuAsO4", "space_group": "C2/c", "property": "point defect", "of": {"defect": "Cr on As's site"}, "method": {"name": "HSE06 supercell at one k-point, with the atoms held where r²SCAN left them after a search in PBEsol, and corrected for its size, with a higher spin's energy counted from its closed shell's by a second code", "program": "VASP 6.6.1, with our DFT code for the band gap and the permittivities, our DFT code for the energy of a higher spin against its closed shell, and pydefect 0.10.1 for the correction", "known_error": "Twelve levels of V to Ni in five semiconductors, none an oxide or halide, lay 0.2 eV too near the valence band on average and up to 0.75. None of those checks against measurement had a state whose energy was counted from its closed shell's by a second code, as one is here."}, "notes": ["Charges from +1 to −1 were calculated, in a supercell of 48 atoms whose images lie 9.8 Å apart. There, at one mean-value k-point, away from Γ, VASP relaxed twelve defect structures with PBEsol, and then, with r²SCAN, the best at each charge that the defect held. A relaxation stops, often at its first step in the second functional, once it is predicted to gain under 4 meV more in the first or 8 meV in the second, and that gain is counted. One that runs out of steps may have up to 50 meV left. The size correction (after Kumagai and Oba) uses a static permittivity of 5.1 to 6.9 by axis.", "Where Cr has a partly filled d or f shell, its levels are less sure, since its structures and spins are r²SCAN's, and a hybrid too can misplace such a shell.", "Only the nearest neighbours are listed, so longer bonds may be left out.", "The remaining notes are on the crystal's structure and ground state.", "In our tests on compounds of Rh, Ir, Pd, Pt or Au with oxygen or a halogen, the gap in r²SCAN was typically 30 to 50% narrower than HSE06's, which may itself be too wide."], "caution": "Some of these results are doubtful; see the notes after them.", "structure": {"cell": {"a": 8.031, "b": 5.879, "c": 7.849, "beta": 96.33}, "sites": [["Au", "4c", 0.25, 0.25, 0], ["As", "4e", 0, 0.0658, 0.25], ["O", "8f", 0.0212, 0.2291, 0.0743], ["O", "8f", 0.1808, 0.0861, 0.7826]], "relaxed_in": "r²SCAN", "starting_structure": "a calculated one from the Materials Project"}, "values": {"host_band_gap_eV": 3.72, "stable_charges": [1, 0, -1], "transition_levels": [{"charges": "+1/0", "above_valence_band_eV": 0.99, "below_conduction_band_eV": 2.73}, {"charges": "0/-1", "above_valence_band_eV": 3.5, "below_conduction_band_eV": 0.22}]}, "ground_state": {"method": "r²SCAN", "program": "our DFT code", "energy_above_hull_meV_per_atom": 0, "magnetic_order": "none"}, "notes_on_the_results": {"notes": ["VASP then ran HSE06 on three of the defect's structures and on the perfect cell, with the atoms held. Those are the states that were stable in r²SCAN or might become so, and the hybrid hasn't tested any other charge. The valence-band top is the perfect cell's highest level, moved by r²SCAN's step from its k-point to the true top, and the gap of 3.7 eV is HSE06's by our DFT code. These values leave out spin–orbit coupling, which widens the ground state's gap by 0.02 eV.", "As the Fermi level rises through the gap, the defect's charge goes from +1 to 0, then −1. (+1/0) lies 0.99 eV above the valence-band top and 2.73 eV below the conduction-band bottom. (0/−1) lies 3.50 eV above the valence-band top and 0.22 eV below the conduction-band bottom.", "Counting from the valence-band top, the study from r²SCAN's energies, in the same gap, has (+1/0) at 1.30 eV; (0/−1) at 3.04 eV. That study's figures are by VASP.", "At a charge of +1, it has 4 O at 1.66 Å, where As had 4 O at 1.70 Å. At a charge of 0, with one unpaired electron and 74% of the atoms' spin on one Cr, it has 4 O at 1.69 Å, where As had 4 O at 1.70 Å. At a charge of −1, with two unpaired electrons and 48% of the atoms' spin on one Cr, it has 4 O at 1.68 to 1.70 Å, where As had 4 O at 1.70 Å.", "Where a closed shell's last filled and first empty orbitals lay close in energy and were at least partly localised, our DFT code relaxed it in r²SCAN both without spin and as a triplet. For the charge of −1, where they lay 0.51 eV apart, the triplet lies 0.16 eV higher than the closed shell. So the spin at −1 is unsure in r²SCAN. Our DFT code then ran HSE06 on both spins, each held at its own structure in r²SCAN. The higher spin's energy is VASP's for the closed shell plus our DFT code's difference, and its atoms' spins are our DFT code's, by Hirshfeld's partition. In HSE06 the triplet at −1 is 0.03 eV lower than the closed shell, and takes its place. That is too near for HSE06 to settle the spin. No state with opposed spins and no net moment was sought.", "At a charge of +1, HSE06 leaves a force of 0.7 eV/Å, net of any in the perfect cell, on an atom, so that state might gain up to some tenths of an eV by relaxing.", "In the study in r²SCAN, the last electron at a charge of −1 is bound hardly more deeply, if at all, than one that traps itself in the perfect crystal, which gains 0.61 eV with its self-interaction avoided. So it may belong or pass to the host, and that charge may not be stable. HSE06 often makes so wide a gap too narrow, by a few tenths of an eV or, in the widest, by over 2 eV, so levels may lie further from one edge or both than is given, and one just inside the true gap may be missed."]}, "run_times": {"this_property": ["Our DFT code, r²SCAN single point (12 atoms, 48 k-points): 9 s on 4 vCPUs (AMD EPYC).", "Our DFT code, HSE06 single point with band energies (12 atoms, 48 k-points, bands at 3 k-points): 54 s on 16 vCPUs (AMD EPYC).", "Our DFT code, r²SCAN single point with band energies (12 atoms, 108 k-points, bands at 4 k-points): 12 s on 4 vCPUs (AMD EPYC).", "Our DFT code, r²SCAN DFPT Γ-point phonons, permittivity and Born charges with their ground state (12 atoms, 96 k-points, further k-points of its own for the field's response): 31 s on 16 vCPUs (AMD EPYC).", "pydefect, finite-size charge corrections, 16 runs: 1 to 3 s each on 4 vCPUs, summing to 38 s.", "Our DFT code, r²SCAN relaxation of a supercell's atoms, to compare its spins, 2 runs (48 atoms, 1 k-point): 76 s (2 steps) and 2.8 min (spin-polarised, 5 steps) on 4 vCPUs (Intel Xeon).", "Our DFT code, HSE06 single point of a supercell, to compare its spins, 2 runs (48 atoms, 1 k-point): 1.8 min and 3.6 min (spin-polarised) on 4 vCPUs (Intel Xeon).", "Its runs, timed or not, include those on the perfect crystal, and the semilocal search for the defect's structures."]}}